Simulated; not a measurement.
{"formula": "Cs2CeS2Cl2", "space_group": "I4/mmm", "property": "spin–orbit splittings at the band edges", "method": {"name": "r²SCAN with spin–orbit coupling", "program": "dft", "known_error": "In our tests on 11 semiconductors with no atom heavier than tellurium, r²SCAN's split-off energies were typically 5% under the measured ones (in Carrier and Wei, arXiv:cond-mat/0403409), while its gaps are usually too narrow, and its spin splittings have had only one test against measurement (Sakano et al., arXiv:1205.3005)."}, "notes": ["The bands, and so the gap, were made self-consistent with spin–orbit coupling, with no atom moved.", "The crystal has an inversion, which with time reversal keeps every level twofold, so no band's spins are split.", "Coordinates of k are in the reciprocal axes of the conventional cell."], "caution": "The crystal's structure or ground state is in some doubt; see the notes after the results.", "values": {"r²SCAN_gap_without_the_coupling_eV": 0.65, "r²SCAN_gap_with_the_coupling_eV": 0.51, "valence_top_at": "zone-boundary point k = (0.5, 0.5, 0)", "conduction_bottom_at": "zone-boundary point k = (0.5, 0.5, 0)", "valence_spin_splitting_meV": 0, "valence_spin_splitting_coefficient_α_eV_Å": 0, "conduction_spin_splitting_meV": 0, "conduction_spin_splitting_coefficient_α_eV_Å": 0}, "structure": {"cell": {"a": 5.304, "c": 17.392}, "sites": [["Cs", "4e", 0, 0, 0.3585], ["Ce", "2a", 0, 0, 0], ["S", "4c", 0, 0.5, 0], ["Cl", "4e", 0, 0, 0.1589]], "relaxed_in": "r²SCAN+rVV10", "starting_structure": "a calculated one from the Alexandria database"}, "ground_state": {"method": "r²SCAN+rVV10", "program": "dft", "energy_above_hull_meV_per_atom": 79, "magnetic_order": "none"}, "notes_on_the_results": {"notes": ["Without the coupling, neither edge is a threefold level that lies clear of the other bands, so no split-off energy is given.", "The remaining notes are on the crystal's structure and ground state.", "At its size, the gap in r²SCAN+rVV10 is typically 20 to 40% too narrow, by our tests, and can be under half the real one."]}, "run_times": {"this_property": ["r²SCAN single point, 2 runs (7 atoms): 8 s (36 k-points) and 9 s (147 k-points) on 4 vCPUs (Intel Xeon).", "r²SCAN single point with band energies, 2 runs (7 atoms, 100 k-points): 9 s (bands at 8 k-points) and 18 s (bands at 61 k-points) on 4 vCPUs (Intel Xeon).", "r²SCAN+SOC single point with band energies (7 atoms, 75 k-points, with a search for the band edges over many further k-points): 14 s on 16 vCPUs (Intel Xeon).", "Together these used 6.7 vCPU-minutes."]}}